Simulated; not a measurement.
{"formula": "LiBaUTe3", "space_group": "Cmcm", "property": "plasma frequency and Fermi velocity", "method": {"name": "r²SCAN+rVV10", "program": "The DFT code and BoltzTraP2 26.3.1", "known_error": "In our tests on 28 metals, its plasma frequencies missed the measured ones by 13% in the median and were mostly too high, most of all in the magnets Fe and FeSn, at 1.7 and 2.6 times the measured."}, "notes": ["BoltzTraP2 interpolated the bands from 1712 irreducible k-points. The sums over the Fermi surface are at 300 K, without spin–orbit coupling. The plasma frequency is Drude's, unscreened. All electrons are taken to have one mean free path λ, which isn't calculated. Correlations that make electrons heavier are left out.", "In reality an actinide's 5f bands are much changed by spin–orbit coupling and by correlation, which are left out, so these figures are only a rough guide wherever those bands reach the Fermi level.", "These are the figures of the magnetic order that is given, and can change much with that order.", "The remaining notes are on the crystal's structure and ground state.", "A partly filled 5f shell has several states in r²SCAN, and a calculation can end in one that is up to 0.1 eV per atom above the lowest, with another gap and another ranking of the magnetic orders. In our tests, r²SCAN's volumes for metals with moments on uranium ran from 4% too small to 7% too large.", "DFT can miss strong correlation in the 5f bands of uranium, so the real states at the Fermi level may be quite different.", "r²SCAN+rVV10 can give a metal moments that are too large, or that the real one lacks, and can choose the wrong order."], "caution": "Some of these results are doubtful; see the notes after them.", "structure": {"cell": {"a": 4.599, "b": 14.899, "c": 11.704}, "sites": [["Li", "4c", 0, 0.4727, 0.25], ["Ba", "4c", 0, 0.7506, 0.25], ["U", "4a", 0, 0, 0], ["Te", "4c", 0, 0.0759, 0.25], ["Te", "8f", 0, 0.3611, 0.0623]], "relaxed_in": "r²SCAN+rVV10", "starting_structure": "a calculated one from the Open Quantum Materials Database"}, "values": {"plasma_frequency_eV": 0.29, "rms_fermi_velocity_1e5_m_per_s": 2.0, "resistivity_times_mean_free_path_1e-16_ohm_m2": null, "lowest_plasma_frequency_eV": 0.15, "highest_plasma_frequency_eV": 0.45, "resistivity_times_mean_free_path_along_best_axis_1e-16_ohm_m2": 626, "resistivity_times_mean_free_path_along_worst_axis_1e-16_ohm_m2": null, "spin_polarisation_of_current_percent": 100}, "ground_state": {"method": "r²SCAN+rVV10", "program": "dft", "energy_above_hull_meV_per_atom": 0, "magnetic_order": "ferromagnetic", "kind_of_order_is_decided_in_this_method": false}, "notes_on_the_results": {"notes": ["The plasma frequency is 0.45 eV along a, 0.19 along b and 0.15 along c, with a root mean square of 0.29.", "The resistivity times λ is 626 × 10⁻¹⁶ Ω m² along a, 4000 along b and 5300 along c, with a harmonic mean of 1500. A product of over 999 isn't given as a value, since it is only rough, and the k-mesh's noise can make it far too low.", "The mean plasma frequency is 0.29 eV for the majority spin and 0.00 eV for the minority spin, which add in squares. In these sums the two spins have 0.03 and 0.00 states per eV and atom. With one relaxation time, the current's spin polarisation is 100%, in favour of the majority spin.", "A plasma frequency under 0.2 eV may be mostly the k-mesh's noise.", "In this method it has few carriers, whose number rests on a slight overlap of the bands, so these figures are only rough.", "The remaining notes are on the crystal's structure and ground state.", "The ground state's moments on uranium are the spins alone, without the orbital moments that spin–orbit coupling brings. The real moments on uranium, and their order, may be quite different, and in many such metals they vanish.", "The magnetic order is undecided, since the lowest states are too close to rank with confidence.", "The ground state's bands, in r²SCAN+rVV10, touch or overlap only slightly, and that functional can close a real gap.", "Spin–orbit coupling takes the ground state's density of states at the Fermi level from 0.04 to 0.00 per eV per atom."]}, "run_times": {"this_property": ["r²SCAN+rVV10 single point with band energies, 11 runs (12 atoms, 320 k-points, spin-polarised): from 2.8 min (bands at 320 k-points) to 16 min (bands at 571 k-points) on 16 vCPUs, summing to 78 min.", "BoltzTraP2, band interpolation and Boltzmann transport, 5 runs (12 atoms, 9 bands): from 2 s (50 irreducible k-points) to 15 s (1,712 irreducible k-points) on 4 vCPUs (AMD EPYC), summing to 29 s.", "Together these used 21 vCPU-hours."]}}